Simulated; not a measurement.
{"film": "Ru", "face": "Ru(10-15)", "precursor": "Ru(Me-amd)2(CO)2", "co_reactants": ["B2H6"], "abbreviations": {"HMe-amd": "N,N'-dimethylacetamidine, C4H10N2", "Me-amd": "N,N'-dimethylacetamidinate, C4H9N2"}, "about": "A calculated cycle of thermal atomic layer deposition (ALD), in growth on one face of the film itself, so it says nothing of nucleation on another material. Its values are calculated, and use a measurement only where they say so. The precursor and the process may never have been tried, and volatility wasn't calculated. * marks an adsorbed species, (g) a gas and (s) a solid. Formulas show which atoms are joined, and no multiple bonds.", "caveat": "In rev-vdW-DF2's tests of this slab with Cl, CO and an adatom, a finer k-mesh than the energies' moved an energy of adsorption by up to 0.01 eV (0.6%), a wider cell (where the site was the same) by 0.01 eV (0.6%), and more held layers by 0.13 eV (7.0%), where the percentages are of those energies' mean size.", "series": ["Thermal ALD on Ru(10-15) with B2H6, in which the metal's precursor changes", "Thermal ALD on Ru(10-15) from Ru(Me-amd)2(CO)2, in which the co-reactant changes", "Thermal ALD from Ru(Me-amd)2(CO)2 and B2H6, in which the film or its face changes"], "conditions": "Ru(Me-amd)2(CO)2 at 10 Pa for 2 s, then B2H6 at 100 Pa for 10 s, each followed by 5 s in vacuum. Single BH3 units are in equilibrium with larger molecules, which are taken to land as such units with no barrier.", "method": {"slab": "The slab was cut from the crystal at rev-vdW-DF2's lattice (a = 2.711, c = 4.276 Å), and is 7.2 Å thick, with its lowest 50% of atoms held. It has narrow (0001) terraces, between steps of both close-packed sorts.", "dft": "Plane-wave PAW DFT in our DFT code. Each adsorbed fragment and each step was calculated alone on a slab about 11 to 14 Å wide. Learned potentials proposed poses and paths, and rev-vdW-DF2 gave the structures and the adsorbates' harmonic vibrations. r²SCAN+rVV10, optB88-vdW and RPBE are single points on those. optB88-vdW is close kin to rev-vdW-DF2, so their agreement shows little. RPBE has no dispersion, and can leave a molecule unbound on those structures, which acts as a false barrier to its landing, so its kinetics means little for bulky precursors.", "network": "The steps were listed by rule: the loss of each ligand, the scissions of small fragments, chosen transfers of H and of ligands, and the ways to volatile products. A step outside that list may be faster. A metal complex or silane that any of our cycles doses is taken only in the pose in which it lands, even where a step makes it on the face. Some have a form that is lower by 0.2 to about 2 eV, so such a step can be far too slow. A larger ligand breaks down only by the one or two routes that a rough search with the learned potential PET-MAD found easiest, and takes H in one order. That choice matters: for one Ru precursor, adding other cycles' carbon fragments cut the growth 7 to 600 times, and the precursor's own deposition thousands of times.", "rates": "Harmonic transition-state theory, on the adsorbates' own modes less a saddle's lowest, with those under 50 cm⁻¹ raised to that, and ideal gases with their full entropy. There's no tunnelling, and equivalent paths count once. Diffusion and a molecule's landing in its adsorbed state are assumed to have no barrier. An atom joins or leaves a solid, with no barrier, as a bare adatom. On a flat face a lone one usually lies well above the solid, so the last ligand may leave more easily at a real step or island. A metal atom can also do so with one of the face's O, as at a kink, and in a further run with one halogen. Either can give etching, which may or may not be real. Where DFT's layers of a compound film's own elements, or of Al or Zn, gather into islands, atoms also pass straight between those and the solids, which can speed etching as well as growth, though a step's values are a lone adatom's. Other atoms first have to leave theirs.", "simulation": "Our own mean-field rate equations, with 15 sites a nm² and nothing fitted to measurements, ran from the clean face for up to 100 cycles. Residues can go on building up for thousands, so even a growth that isn't marked as still changing may later fall, or stop. By-products never return, one with a metal, Si or B but no C or H leaves no faster than its vapour pressure in that functional allows (where it isn't also a reactant, and the calculated solids and 100 Pa of O2 can make it up; RPBE's is often many powers of ten above the others', and can give false etching), and the face keeps its structure. In a cycle, residues stay on top and block the face, and a solid that their chemical potentials favour is only noted. The precursor was also run by itself, on the steps that all its cycles on this face share, and once more with its metal's carbides, nitrides, oxides and phosphides free to grow and one atomic layer of the film within reach. Any carbon of its own can also become graphite, with no barrier, in a third such run, and in no other. In those three its own O, and its N except on a nitride, are crowded as its other fragments are. No other solid has a surface of its own, so the model can miss the growth of an oxide that ends a real window. The cycles ended sooner only where they repeated exactly, or were very slow to integrate. Any others are marked as still changing if their deposit varied by over 5% plus 0.005 atoms a nm² in the last 30, unless they swing. A swing's mean can depend on the time steps. Si or B that nothing takes up stays adsorbed, so its dose limits itself by assumption. Bare foreign adatoms that are under 1e-20 a site name no solid, unless the face also holds islands of them, or bare carbon chains.", "crowding": "A fragment's binding weakens as in DFT's layers of it, or of one with the same two or more atoms other than H, and steeply beyond the densest, which a small cell can make too sharp for a large ligand. Any other, and NH3, is raised by the layer's spreading pressure times its van der Waals footprint, and if it's volatile by at most its binding. Any attraction in DFT's layers is left out, unless single atoms gather into islands. A gas with a calculated vapour pressure counts as volatile above 1e-4 Pa, a sharp switch that can itself start or stop the growth. Only this cycle's own layers lend their curves, so another cycle on this face may crowd the same fragment differently. A molecule that may lie on top of the layer takes almost no room, so one that evaporates slowly can pile up past a layer. A metal complex's saddle is raised as its reactants are, and any other by the mean of its two sides. There are no hydrogen bonds between unlike species, so NH3 and H2O are hindered too much. In 5678 of our rev-vdW-DF2 calculations of a fragment or a saddle in a layer of another, made after this rule was chosen, the mean rise was 0.52 eV, and 0.80 eV by this rule, whose mean error was 0.50 eV (77% of the rises' mean size). 40% of those layers were of O, CO, Cl or F, and 75% on pure metals. A full layer can jam, since a step's products need their whole size in it, which can give a false lack of growth. Growth can be very sensitive to those sizes: making one residue 7% smaller cut one cycle's a hundredfold, and giving fragments that differ only in H their own sizes, in place of one, moved some onsets by over 200 K, in several functionals alike. The model also assumes that H crowds only H, that bare metal atoms crowd only each other, that a co-reactant's own O, N, halogen, Si, B, Al or Zn species crowd only each other (but for O beside a halide or oxide precursor), and that all the rest crowd each other. In DFT's layers those groups do crowd each other. The assumption stands in for a real layer's defects and for reactions on top of it, so the groups' amounts can add up to more than a real face holds. One further run has a single group. Where a layer was calculated in two cells, and its lone fragment binds more strongly in the wider one than in the narrower, that gain is left out, as is any smaller repulsion. B with one or two H or halogens and no layer of its own is assumed to be crowded as B is, since by its footprint a full layer of B could never leave."}, "checks_against_measurements": ["This model missed our pass mark against published processes (70% of each outcome right, and temperatures within 50 K, better than guessing their median and 75% in order). So did an earlier version, whose cases guided its changes. It ran at its own doses, on flat faces, and is fitted to no case, but wasn't built blind to any. Growth counted, self-limited or not, at any temperature that the paper tried, unless one foreign solid stayed favoured. The figures are rev-vdW-DF2's. Its new cases are too few for a pass. Of 6 processes that grew the metal, it grew it in 3, but all of those are just old cases with one more dose. In 6 that grew an oxide or a nitride, it grew no metal, but nothing else either. For 7 precursors, its temperatures of decomposition were a mean 219 K from the published ones (42% of the absolute temperature; +162 K with its sign), or 120 K (23%; +40 K) if their carbon can become graphite, against 85 K for guessing their median. Many of the published ones are only upper bounds, and one is disputed. On the old cases, which are no test of the changes, it grew the metal in 19 of the 24 that did (RPBE in 4, and rev-vdW-DF2 in 2 if every adsorbate crowds every other), and wrongly in 3 of the 11 that didn't. It was off by 78 K (16%; +58 K) in 18 lowest reported temperatures of growth, against 47 K for guessing, and by 267 K (50%; +255 K) in 8 of decomposition, or 126 K (24%; +37 K) with graphite, against 86 K. Temperatures outside 50 to 650 °C count as those ends, and without graphite 9 of the 15 precursors didn't decompose below 650 °C. Most of the processes that grew the metal burn the ligands of Ru, Rh or Ir, and none confirms the model's growth from a chloride, or of a silicide or an aluminide.", "Against the tabulated enthalpies of 26 whole reactions of 12 precursors (halides, carbonyls and RuO₄), for each molecule of precursor, the mean absolute error was 1.57 eV (47% of the mean size) in rev-vdW-DF2, 1.59 (47%) in r²SCAN+rVV10, 1.94 (57%) in optB88-vdW and 1.76 (52%) in RPBE. Every one was too far uphill in every method, so the methods' spread doesn't show this error. VASP repeated three of them in all but RPBE, and was a further 0.05 to 0.36 eV uphill (2% to 13% of the error). In rev-vdW-DF2, 93 differences between them of over 0.3 eV (5.1 on average) were 15% off, and 95% had the right sign. So rev-vdW-DF2 missed our pass mark (0.5 eV and 15%). For 3 that burn two precursors' ligands, the mean absolute error was 5.53 eV (8.9% of the mean size) in rev-vdW-DF2, 4.46 (7.1%) in r²SCAN+rVV10, 5.67 (9.1%) in optB88-vdW and 4.88 (7.8%) in RPBE. So rev-vdW-DF2 missed our pass mark (the same).", "Against 15 barriers of small molecules on Ru, Rh, Ir and NiAl, derived from measurements (three are those of functionals that match molecular beams, one of them RPBE), the mean absolute error was 0.41 eV (46% of the mean size) in rev-vdW-DF2, 0.50 (55%) in r²SCAN+rVV10, 0.35 (39%) in optB88-vdW and 0.16 (18%) in RPBE. On average rev-vdW-DF2 put the 7 from the gas 0.56 eV (77%) too low, the 5 splittings on the surface 0.29 eV (31%) too low and the 3 recombinations 0.28 eV (22%) too high. In rev-vdW-DF2, 29 differences between them of over 0.2 eV (0.87 on average) were 58% off, and 86% had the right sign. So rev-vdW-DF2 missed our pass mark (0.2 eV and 25%, with differences under 50% off and 85% right in sign). RPBE met it. Trends between faces are barely tested. No measured case had a halogen, a precursor or a large ligand, or was on Mo or a silicide.", "Against 9 binding energies of H, O and small molecules on Ru, Rh and Ir, derived from measurements, the mean absolute error was 0.33 eV (29% of the mean size) in rev-vdW-DF2, 0.49 (43%) in r²SCAN+rVV10, 0.33 (29%) in optB88-vdW and 0.29 (25%) in RPBE. In rev-vdW-DF2, all of them were too strong. RPBE's error is mostly that of NH₃ and two alkanes, which it binds too weakly or not at all. In rev-vdW-DF2, 7 differences between them of over 0.2 eV (0.61 on average) were 25% off, and 100% had the right sign. So rev-vdW-DF2 missed our pass mark (0.2 eV and 25%, with differences under 50% off and 85% right in sign). Trends between faces are barely tested. No measured case had a halogen, a precursor or a large ligand, or was on Mo or a compound."], "this_network": {"fragments": 85, "steps": {"with a saddle": 133, "with no saddle on their lowest proposed path": 1, "with an estimated top": 1}, "layers": 19}, "how_steps_are_given": "Each functional's list is the reaction energy and the barrier (electronic, in eV), and log10 of the rate constant per second at 200, 300 and 400 °C. All are for the bare face, and count from reactants that lie apart, so crowding changes them. A rate is the constant times each reactant's coverage, and a landing's is for one site at its dose's pressure. The bonds and the prefactor are rev-vdW-DF2's, and the prefactor goes with the electronic barrier at 300 °C. The lists of fastest steps rank only scissions, chosen transfers and desorption, and not additions or most other reverse steps, which may be faster.", "cycle": {"simulation": "rev-vdW-DF2's at 125 °C", "outcome": "unlimited growth, with solid BN favoured", "its last cycle's balance for each Ru atom, to two figures, without traces but with side reactions, which an endless supply of gas can make huge": "Ru(Me-amd)2(CO)2(g) → Ru(s) + 1.9 CH3NC(CH3)NCH2(g) + 0.18 HCN(g) + 2 CO(g) + 1.2 H2(g)", "doubt": "For its gases to leave at 125 °C, the model's crowding has to weaken their binding: CH3NC(CH3)NCH2's by at least 2.1 eV. On a real face they may stay, or react in another way.", "route": "One closed route along that cycle's net flows, for one unit of Ru. Others run beside it, so its net reaction needn't be the balance. On balance this route takes up no B2H6.", "net": {"reaction": "Ru(Me-amd)2(CO)2(g) → Ru(s) + 2 CH3NC(CH3)NCH2(g) + 2 CO(g) + H2(g)", "electronic energy, and free energy at 200, 300 and 400 °C with each gas at 1 bar, in eV": {"rev-vdW-DF2": [4.64, 1.37, 0.79, 0.21], "r²SCAN+rVV10": [5.06, 1.79, 1.21, 0.63], "optB88-vdW": [4.64, 1.37, 0.79, 0.21], "RPBE": [3.76, 0.49, -0.09, -0.67]}, "agreement": "The functionals disagree on the sign at 300 °C, where they differ by up to 1.30 eV, or 181% of its mean size.", "by_other_methods": {"about": "Enthalpy at 298 K, partly from measurement. The gases and the solid's free atoms are in each method, in Gaussians, with rev-vdW-DF2's vibrations. The atoms condense by their elements' measured enthalpies of sublimation (CRC Handbook, 2000), and a compound forms from its elements in rev-vdW-DF2. It has no spin–orbit coupling, whose lowering of a heavy atom would put deposition further downhill. No rate or simulation uses it. Against the tabulated enthalpies of 12 reductions of gaseous halides and oxides by H₂, the mean absolute error was 0.46 eV (20% of the mean size) in ωB97M-V, 0.55 (23%) in ωB97M(2) and 0.35 (15%) in CCSD(T). So ωB97M-V missed our pass mark (0.5 eV and 15%). On the 26 reactions by which the slabs' methods were checked, the mean absolute error was 0.72 eV (21% of the mean size) in ωB97M-V, 0.85 (25%) in ωB97M(2) and 0.32 (9.4%) in CCSD(T). On the 3 that burn ligands, the mean absolute error was 1.68 eV (2.7% of the mean size) in ωB97M-V, 1.68 (2.7%) in ωB97M(2) and 0.32 (2.1%) in CCSD(T) (on the 1 that gave a value). No scored case had Rh or Ir.", "enthalpy_at_25_°C_eV": {"CCSD(T)": 3.5, "ωB97M-V": 3.1, "ωB97M(2)": 3.92}}}, "doses": [{"dose": "Ru(Me-amd)2(CO)2", "sum": "Ru(Me-amd)2(CO)2(g) → Ru(s) + 2 CH3NC(CH3)NCH2(g) + 2 CO(g) + H2(g)", "steps": [{"step": "Ru(Me-amd)2(CO)2(g) → Ru(Me-amd)2(CO)2*", "rev-vdW-DF2": [-5.67, 0.0, 3.6, 3.6, 3.6], "r²SCAN+rVV10": [-6.44, 0.0, 3.6, 3.6, 3.6], "optB88-vdW": [-5.54, 0.0, 3.6, 3.6, 3.6], "RPBE": [-1.88, 0.0, 3.6, 3.6, 3.6]}, {"step": "Ru(Me-amd)2(CO)2* → Ru(Me-amd)(CO)2* + Me-amd*", "rev-vdW-DF2": [-1.55, 0.14, 11.5, 11.8, 12.0], "r²SCAN+rVV10": [-1.64, 0.12, 11.8, 12.0, 12.2], "optB88-vdW": [-1.56, 0.08, 12.2, 12.4, 12.5], "RPBE": [-2.07, 0.04, 12.5, 12.6, 12.7], "bonds_at_the_saddle": "Ru–N 2.56 Å", "log10_prefactor": 13.0}, {"step": "Ru(Me-amd)(CO)2* → Ru(CO)2* + Me-amd*", "rev-vdW-DF2": [-0.21, 0.22, 10.8, 11.2, 11.5], "r²SCAN+rVV10": [-0.23, 0.24, 10.6, 11.1, 11.4], "optB88-vdW": [-0.19, 0.16, 11.5, 11.8, 12.0], "RPBE": [-0.59, 0.0, 13.0, 13.1, 13.1], "bonds_at_the_saddle": "Ru–N 2.76 Å", "log10_prefactor": 13.2}, {"step": "Me-amd* → CH3NC(CH3)NCH2* + H*", "times": "2", "rev-vdW-DF2": [-0.16, 0.67, 7.3, 8.3, 9.0], "r²SCAN+rVV10": [-0.19, 0.7, 7.0, 8.1, 8.8], "optB88-vdW": [-0.1, 0.77, 6.3, 7.5, 8.3], "RPBE": [-0.09, 0.85, 5.5, 6.8, 7.7], "bonds_at_the_saddle": "C–H 1.54 Å", "log10_prefactor": 14.2}, {"step": "CH3NC(CH3)NCH2* → CH3NC(CH3)NCH2(g)", "times": "2", "rev-vdW-DF2": [3.74, 3.74, -20.5, -13.6, -8.9], "r²SCAN+rVV10": [4.12, 4.12, -24.5, -17.0, -11.7], "optB88-vdW": [3.71, 3.71, -20.1, -13.4, -8.6], "RPBE": [2.32, 2.32, -5.3, -1.1, 1.8], "log10_prefactor": 19.2}, {"step": "Ru(CO)2* → Ru(CO)* + CO*", "rev-vdW-DF2": [-0.23, 0.05, 11.8, 12.0, 12.0], "r²SCAN+rVV10": [-0.3, 0.03, 12.1, 12.2, 12.2], "optB88-vdW": [-0.16, 0.02, 12.1, 12.2, 12.2], "RPBE": [0.05, 0.05, 11.8, 11.9, 12.0], "bonds_at_the_saddle": "Ru–C 2.24 Å", "log10_prefactor": 12.4}, {"step": "Ru(CO)* → Ru* + CO*", "rev-vdW-DF2": [-0.05, 0.19, 10.5, 10.8, 11.1], "r²SCAN+rVV10": [-0.1, 0.19, 10.5, 10.8, 11.1], "optB88-vdW": [-0.01, 0.19, 10.5, 10.9, 11.1], "RPBE": [0.27, 0.27, 9.6, 10.1, 10.5], "bonds_at_the_saddle": "Ru–O 2.94 Å", "log10_prefactor": 12.5}, {"step": "CO* → CO(g)", "times": "2", "rev-vdW-DF2": [2.17, 2.17, -6.0, -2.1, 0.7], "r²SCAN+rVV10": [2.4, 2.4, -8.5, -4.1, -1.1], "optB88-vdW": [2.03, 2.03, -4.6, -0.9, 1.7], "RPBE": [1.42, 1.42, 2.0, 4.5, 6.3], "log10_prefactor": 17.0}, {"step": "2 H* → H2*, with no saddle by assumption", "note": "Many starts of H2* fell apart as they relaxed on the learned potential PET-MAD, so the simulation lets it split and rejoin with no saddle, beside any path that has one. DFT didn't test that.", "reaction_energy_eV": {"rev-vdW-DF2": 0.68, "r²SCAN+rVV10": 0.75, "optB88-vdW": 0.67, "RPBE": 0.64}}, {"step": "H2* → H2(g)", "rev-vdW-DF2": [0.61, 0.61, 7.9, 9.0, 9.7], "r²SCAN+rVV10": [0.76, 0.76, 6.3, 7.6, 8.5], "optB88-vdW": [0.55, 0.55, 8.5, 9.5, 10.1], "RPBE": [0.41, 0.41, 10.0, 10.7, 11.1], "log10_prefactor": 14.3}, {"step": "Ru* → Ru(s)", "reaction_energy_eV": {"rev-vdW-DF2": -0.42, "r²SCAN+rVV10": -0.42, "optB88-vdW": -0.39, "RPBE": -0.36}}]}]}, "competing_reactions": {"fastest_steps_of_each_reactant_and_ligand": {"Ru(Me-amd)2(CO)2*": [{"step": "Ru(Me-amd)2(CO)2* → Ru(Me-amd)(CO)2* + Me-amd*", "values": "as above"}, {"step": "Ru(Me-amd)2(CO)2* → Ru(Me-amd)2(CO)* + CO*", "note": "Its top is the highest of several saddles.", "rev-vdW-DF2": [-1.06, 0.45, 8.1, 8.9, 9.5], "r²SCAN+rVV10": [-1.11, 0.54, 7.1, 8.1, 8.8], "optB88-vdW": [-1.07, 0.48, 7.8, 8.7, 9.3], "RPBE": [-1.18, 0.49, 7.6, 8.5, 9.2], "bonds_at_the_saddle": "Ru–C 3.23 Å", "log10_prefactor": 12.9}, {"step": "Ru(Me-amd)2(CO)2* → Ru(CH3NC(CH3)NCH2)(Me-amd)(CO)2* + H*", "note": "Its top is the highest of several saddles.", "rev-vdW-DF2": [-0.29, 0.73, 7.2, 8.3, 9.1], "r²SCAN+rVV10": [-0.34, 0.82, 6.3, 7.6, 8.5], "optB88-vdW": [-0.24, 0.87, 5.8, 7.1, 8.1], "RPBE": [-0.15, 0.93, 5.2, 6.6, 7.7], "bonds_at_the_saddle": "C–H 1.58 Å", "log10_prefactor": 14.8}, {"step": "Ru(Me-amd)2(CO)2* → Ru(Me-amd)2(CO)2(g)", "rev-vdW-DF2": [5.67, 5.67, -35.4, -24.9, -17.5], "r²SCAN+rVV10": [6.44, 6.44, -43.6, -31.6, -23.3], "optB88-vdW": [5.54, 5.54, -34.1, -23.8, -16.6], "RPBE": [1.88, 1.88, 4.9, 8.4, 10.8], "log10_prefactor": 25.0}], "BH3*": [{"step": "BH3* → BH2* + H*", "rev-vdW-DF2": [-0.44, 0.05, 13.0, 13.0, 13.1], "r²SCAN+rVV10": [-0.49, 0.04, 13.0, 13.1, 13.1], "optB88-vdW": [-0.43, 0.06, 12.8, 12.9, 12.9], "RPBE": [-0.46, 0.06, 12.9, 12.9, 13.0], "bonds_at_the_saddle": "B–H 1.84 Å", "log10_prefactor": 13.4}, {"step": "BH3* → BH3(g)", "rev-vdW-DF2": [2.91, 2.91, -15.0, -9.5, -5.7], "r²SCAN+rVV10": [3.2, 3.2, -18.1, -12.1, -7.9], "optB88-vdW": [2.63, 2.63, -12.1, -7.1, -3.6], "RPBE": [2.26, 2.26, -8.1, -3.8, -0.9], "log10_prefactor": 16.1}], "Me-amd*": [{"step": "Me-amd* → CH3NC(CH3)NCH2* + H*", "values": "as above"}], "CO*": [{"step": "CO* → C* + O*", "rev-vdW-DF2": [-0.33, 0.89, 3.5, 5.1, 6.2], "r²SCAN+rVV10": [-0.4, 0.94, 3.0, 4.7, 5.9], "optB88-vdW": [-0.28, 0.9, 3.3, 5.0, 6.1], "RPBE": [-0.35, 0.93, 3.1, 4.8, 6.0], "bonds_at_the_saddle": "C–O 1.93 Å", "log10_prefactor": 13.0}, {"step": "CO* → CO(g)", "values": "as above"}]}, "the_precursor_alone": {"about": "One dose and purge of the precursor on the clean face at 400 °C, in rev-vdW-DF2's simulation.", "gases_given_off_less_taken_up_per_nm2": {"H2(g)": 35, "CO(g)": 20, "HCN(g)": 17, "CH3NC(CH3)NCH2(g)": 11, "Ru(Me-amd)2(CO)2(g)": -9.9, "N2(g)": 0.1, "CO2(g)": 0.014}, "left_on_each_nm2": {"C2*": 8.6}, "doubt": "For its gases to leave at 400 °C, the model's crowding has to weaken their binding: CH3NC(CH3)NCH2's by at least 1.1 eV. On a real face they may stay, or react in another way.", "one_of_its_routes": "Ru(Me-amd)2(CO)2(g) → Ru(s) + 2 CH3NC(CH3)NCH2(g) + 2 CO(g) + H2(g)", "steps": [{"step": "Ru(Me-amd)2(CO)2(g) → Ru(Me-amd)2(CO)2*", "values": "as above"}, {"step": "Ru(Me-amd)2(CO)2* → Ru(Me-amd)(CO)2* + Me-amd*", "values": "as above"}, {"step": "Ru(Me-amd)(CO)2* → Ru(Me-amd)(CO)* + CO*", "rev-vdW-DF2": [-0.17, 0.08, 12.0, 12.2, 12.3], "r²SCAN+rVV10": [-0.22, 0.09, 11.8, 12.0, 12.2], "optB88-vdW": [-0.1, 0.04, 12.4, 12.5, 12.6], "RPBE": [-0.2, 0.0, 13.0, 13.1, 13.1], "bonds_at_the_saddle": "Ru–C 2.26 Å", "log10_prefactor": 12.9}, {"step": "Ru(Me-amd)(CO)* → Ru(Me-amd)* + CO*", "rev-vdW-DF2": [-0.17, 0.15, 11.4, 11.6, 11.8], "r²SCAN+rVV10": [-0.23, 0.21, 10.7, 11.1, 11.4], "optB88-vdW": [-0.09, 0.1, 11.9, 12.1, 12.2], "RPBE": [0.1, 0.1, 11.6, 11.8, 12.0], "bonds_at_the_saddle": "Ru–C 2.36 Å", "log10_prefactor": 12.9}, {"step": "Ru(Me-amd)* → Ru* + Me-amd*", "note": "Its lowest proposed path had no saddle. Any further barrier is the height of a pose on that path over the lowest one.", "rev-vdW-DF2": [-0.16, 0.25, 11.0, 11.6, 12.0], "r²SCAN+rVV10": [-0.18, 0.3, 10.6, 11.2, 11.6], "optB88-vdW": [-0.17, 0.22, 11.4, 11.8, 12.2], "RPBE": [-0.17, 0.13, 12.4, 12.7, 12.9], "log10_prefactor": 13.8}, {"step": "Me-amd* → CH3NC(CH3)NCH2* + H*", "times": "2", "values": "as above"}, {"step": "CH3NC(CH3)NCH2* → CH3NC(CH3)NCH2(g)", "times": "2", "values": "as above"}, {"step": "CO* → CO(g)", "times": "2", "values": "as above"}, {"step": "2 H* → H2*, with no saddle by assumption", "values": "as above"}, {"step": "H2* → H2(g)", "values": "as above"}, {"step": "Ru* → Ru(s)", "values": "as above"}]}, "by_thermodynamics": {"about": "Each reactant's most favourable overall reaction by itself or with the film, whatever its rate, among the calculated solids and this network's gases, by rev-vdW-DF2's free energy at 300 °C.", "Ru(Me-amd)2(CO)2": {"reaction": "Ru(Me-amd)2(CO)2(g) → Ru(s) + 9/2 C(s) + CO2(g) + 2 N2(g) + 9/2 CH4(g)", "electronic energy, and free energy at 200, 300 and 400 °C with each gas at 1 bar, in eV": {"rev-vdW-DF2": [-3.36, -7.7, -8.5, -9.28], "r²SCAN+rVV10": [-3.4, -7.74, -8.54, -9.33], "optB88-vdW": [-3.38, -7.72, -8.52, -9.3], "RPBE": [-4.24, -8.58, -9.38, -10.17]}, "agreement": "The functionals agree on the sign at 300 °C, where they differ by up to 0.88 eV, or 10% of its mean size."}, "B2H6": {"reaction": "2 Ru(s) + B2H6(g) → 2 RuB(s) + 3 H2(g)", "electronic energy, and free energy at 200, 300 and 400 °C with each gas at 1 bar, in eV": {"rev-vdW-DF2": [-1.41, -2.73, -2.93, -3.14], "r²SCAN+rVV10": [-1.36, -2.68, -2.88, -3.09], "optB88-vdW": [-1.14, -2.46, -2.66, -2.87], "RPBE": [-1.03, -2.35, -2.55, -2.76]}, "agreement": "The functionals agree on the sign at 300 °C, where they differ by up to 0.38 eV, or 14% of its mean size."}}, "decomposition_in_the_gas": {"method": "Single points in Gaussian bases in our DFT code, on PBE0-D3(BJ) structures, for the single steps that a search with the learned potential OrbMol-v2 found likeliest. Saddles have transition-state theory's rates, and bonds that break without one a ceiling, from rejoining at every collision. The rates are for 10 Pa of the vapour in 100 Pa of N2, and are forward ones alone, so less is lost where the products rejoin. Surfaces, chains and routes of several steps aren't counted, and can be far faster. Against 5 measured rates of silanes' and aluminium alkyls' eliminations at high pressure, the rates were off by a mean factor of 18.1 in ωB97M-V, 19.8 in PBE0-D3(BJ) and 86.0 in r²SCAN-D4. As free-energy barriers, in ωB97M-V, 8 differences between them of over 0.2 eV (0.68 on average) were 29% off, and 100% had the right sign. So ωB97M-V missed our pass mark (tenfold, with differences under 50% off and 85% right in sign). No transition metal's rate was checked, nor the slowing at low pressure. These rates aren't in the simulation.", "Ru(Me-amd)2(CO)2": {"fastest_at_400_°C": "Ru(Me-amd)2(CO)2 → Ru(Me-amd)2(CO) + CO", "log10 of a ceiling on the calculated channels' forward rate per second at 200, 300 and 400 °C": {"ωB97M-V": [0.5, 3.6, 5.7], "PBE0-D3(BJ)": [-1.7, 1.6, 4.0], "r²SCAN-D4": [-1.7, 2.1, 3.8], "ωB97M(2)": [-1.5, 2.0, 4.4], "CCSD(T)": [-0.5, 2.7, 5.0]}}, "B2H6": {"fastest_at_400_°C": "BH3 → BH + H2", "doubts": ["These are the rates of the route through single BH3 alone, and neither the vapour's rate nor a ceiling on it: at 300 °C it's mostly oligomers, which may decompose far faster by themselves.", "The splitting of B2H6 isn't counted as decomposition. In ωB97M-V, under 0.1% of the formula units in 10 Pa are single BH3 at 100 °C, and 12.3% at 400 °C. The total lacks their reactions with each other, and the oligomers' own channels."], "log10 of the calculated channels' forward rate per second at 200, 300 and 400 °C": {"ωB97M-V": [-31.9, -23.5, -17.6], "PBE0-D3(BJ)": [-34.6, -25.7, -19.4], "r²SCAN-D4": [-33.9, -25.1, -19.0], "ωB97M(2)": [-32.9, -24.3, -18.2], "CCSD(T)": [-30.6, -22.4, -16.6]}}}}, "simulated_growth": {"about": "Simulated every 25 °C. Growth is the metal's atoms a nm² in the last cycle, and counts from 0.15. It's unlimited, as in chemical vapour deposition, if it's over 30 or if a dose of the precursor by itself still deposits over a quarter as much after 200 to 1,900 s of it, on the shared steps, which lack any traps or routes that this cycle's add. That deposit may then still be changing, by tenfold or more. What one reactant deposits otherwise is named at about that share, and etching is a net loss of the metal. Such rates assume an endless supply of gas. Self-limited growth needn't be saturated, since the cycle may clear the residues that stop a reactant by itself. A window is where growth is self-limited, the metal's share of the deposit is within 9 at.% of the film's, the precursor doesn't go on depositing with its residues, and no foreign solid is named. One is named only if it's favoured at the end of every dose (in unlimited growth, of the precursor's), among the elements and the incomplete set of compounds, nearly all binary, that were calculated. The face also has to hold over one atom a nm² of each of its foreign elements, even if only in whole ligands, so a solid may be favoured within a window too. Of several, the one that gains most for each of its atoms is named, though another may be more stable. Where the cycles swing, and no solid passes that test in all of them, one that passes it in over half of them is named. All four functionals put every checked deposition from a halide, a carbonyl or RuO4 too far uphill, by about half of its enthalpy's mean size, so a lack of growth, or etching, may be false even where they agree.", "doubt": "In the model all sites are alike, and each fragment and top has the best place that was found, so on this face every site can act as the step's edge, and the terraces have no paths of their own. As the precursor lands, a ligand already lets go of much of its hold on the metal, so its binding includes that, and its first barriers aren't those of the whole molecule. Whether a search finds such a form is partly chance, and can make similar precursors' binding differ by over 2 eV. The precursor's carbon has no sink in the model's main runs, so any that stays shuts the face, and limits the growth by assumption. A lack of deposition by the precursor alone, or a window's upper end, is therefore no sign that it's stable. In the other limit, if its carbon can also become graphite with no barrier, which may be too easy, the precursor alone first goes on depositing at 125 °C in rev-vdW-DF2. Only bare C atoms and chains become graphite, so any other fragments can jam the face, and delay that by over 100 K. Growth counts as self-limited at 100 to 125 °C in optB88-vdW; 300 to 325 °C in RPBE, though it's unlimited at a lower temperature. Only thresholds tell the two apart, so it may still rise in step with the dose. At 100 to 125 °C in optB88-vdW the cycles don't settle, but swing, and their mean is given. Such swings need the model's uniform layer, and may not be real. Near or below the simulated amounts of B*, DFT's layers rebuild the face or react, so their saturation is unsure, and a real face may go on reacting.", "rev-vdW-DF2": {"outcomes": {"50 to 100 °C": "no growth of Ru, with solid BN favoured", "125 °C": "unlimited growth, with solid BN favoured", "150 to 650 °C": "no growth of Ru, with solid B favoured"}, "°C": [100, 150, 200, 250, 300, 350, 400], "Ru in a cycle": [0.14, 0.059, 0, 0.0062, 0.012, 0.015, 0.026], "Ru from the precursor alone, with no sink for its carbon": [0.029, 0.012, 0.0051, 0.007, 0.012, 0.015, 0.028], "Ru from the precursor alone, if its residues can form solids, and its carbon graphite, with no barrier": [0.067, 5.2, 15, 44, 110, 280, 640], "still_changing_in_the_last_cycle": "100 to 150 and 375 to 650 °C", "earlier_cycles_that_did_grow_where_the_last_doesn't,_if_ten_or_more": {"50 °C": 19, "100 °C": 88, "150 °C": 75, "175 °C": 34, "200 °C": 19, "225 °C": 11, "375 °C": 12, "400 °C": 13}, "C left in broken ligands by its first dose": [10, 11, 12, 16, 17, 17, 17], "at_100_°C_where_the_cycles_give_no_growth": {"left_on_each_nm2": {"B*": 24, "CHCNC*": 3.1, "H*": 3.1, "CN*": 0.99}, "most_limiting_step": "CH3NC(CH3)NCH2* → CH3NC(CH3)NCH2(g), in the dose and purge of Ru(Me-amd)2(CO)2. Its barrier on the bare face is 3.74 eV. Made ten times faster both ways, it raises the growth a few cycles later from 0.13 to 0.76, the most of 15 tried that pile up no residue. Over the last 20 of 200 more cycles the mean growth is 0.61 with that haste, and 0.082 without."}}, "r²SCAN+rVV10": {"outcomes": {"50 to 150 °C": "no growth of Ru, with solid BN favoured", "175 to 650 °C": "no growth of Ru, with solid B favoured"}, "°C": [100, 150, 200, 250, 300, 350, 400], "Ru in a cycle": [0.0082, 0.062, 0, 0, 0, 0, 0], "Ru from the precursor alone, with no sink for its carbon": [0, 0.027, 0.0097, 0, 0, 0, 0], "Ru from the precursor alone, if its residues can form solids, and its carbon graphite, with no barrier": [0, 0.17, 13, 38, 130, 350, 860], "still_changing_in_the_last_cycle": "150 to 175 °C", "earlier_cycles_that_did_grow_where_the_last_doesn't,_if_ten_or_more": {"175 °C": 41, "200 °C": 22, "225 °C": 11}, "C left in broken ligands by its first dose": [10, 11, 12, 17, 18, 18, 18], "at_400_°C_where_the_cycles_give_no_growth": {"left_on_each_nm2": {"B*": 25, "C2*": 8.9}, "most_limiting_step": "Ru(Me-amd)2(CO)2* → Ru(Me-amd)(CO)2* + Me-amd*, in the dose and purge of Ru(Me-amd)2(CO)2. Its barrier on the bare face is 0.12 eV. Made ten times faster both ways, it raises the growth a few cycles later from 0.0037 to 0.021, the most of 14 tried that pile up no residue. Over the last 20 of 200 more cycles the mean growth is 0.0034 with that haste, and 0.0015 without."}}, "optB88-vdW": {"outcomes": {"50 °C": "unlimited growth, with solid BN favoured", "75 °C": "no growth of Ru, with solid BN favoured", "100 to 125 °C": "self-limited growth, with solid BN favoured", "150 to 650 °C": "no growth of Ru, with solid B favoured"}, "°C": [100, 150, 200, 250, 300, 350, 400], "Ru in a cycle": [0.53, 0.012, 0.016, 0.035, 0.037, 0.035, 0.082], "Ru from the precursor alone, with no sink for its carbon": [0, 0, 0.017, 0.017, 0.023, 0.023, 0.029], "Ru from the precursor alone, if its residues can form solids, and its carbon graphite, with no barrier": [0, 0, 110, 700, 3100, 8400, 18000], "still_changing_in_the_last_cycle": "50 to 75 and 225 to 650 °C", "earlier_cycles_that_did_grow_where_the_last_doesn't,_if_ten_or_more": {"75 °C": 80, "150 °C": 22, "175 °C": 14, "200 °C": 11, "225 °C": 13, "250 °C": 12, "275 °C": 11, "300 °C": 10, "325 °C": 12, "350 °C": 21, "375 °C": 38, "400 °C": 40}, "where_the_layer_swings_from_cycle_to_cycle_so_that_the_last_ones'_mean_is_given": "100 to 125 °C", "C left in broken ligands by its first dose": [10, 14, 17, 18, 18, 17, 17]}, "RPBE": {"outcomes": {"50 °C": "no growth of Ru, with solid BN favoured", "75 to 100 °C": "no growth of Ru, with solid B favoured", "125 to 175 °C": "unlimited growth, with solid BN favoured", "200 to 275 °C": "unlimited growth, with solid B favoured", "300 to 325 °C": "self-limited growth, with solid B favoured", "350 to 425 °C": "unlimited growth, with solid B favoured", "450 to 650 °C": "no growth of Ru, with solid B favoured"}, "°C": [100, 150, 200, 250, 300, 350, 400], "Ru in a cycle": [0.062, 0.32, 2.6, 5.4, 0.79, 0.47, 0.28], "Ru from the precursor alone, with no sink for its carbon": [0.059, 0.75, 1.9, 1.9, 0.2, 0.12, 0.086], "Ru from the precursor alone, if its residues can form solids, and its carbon graphite, with no barrier": [0.06, 1.4, 5.0, 21, 9.0, 0.61, 0.086], "still_changing_in_the_last_cycle": "150 to 200 and 250 to 650 °C", "C left in broken ligands by its first dose": [12, 11, 3.8, 3.9, 4.1, 4.6, 6.7], "at_100_°C_where_the_cycles_give_no_growth": {"left_on_each_nm2": {"B*": 24, "Ru(CH3NC(CH3)NCH2)*": 2.9, "CN*": 0.056, "H*": 0.053}, "most_limiting_step": "Ru(CH3NC(CH3)NCH2)* → Ru* + CH3NC(CH3)NCH2*, in the dose and purge of Ru(Me-amd)2(CO)2. Its barrier on the bare face is 1.08 eV. Made ten times faster both ways, it raises the growth a few cycles later from 0.062 to 0.33, the most of 10 tried that pile up no residue. Over the last 20 of 200 more cycles the mean growth is 0.32 with that haste, and 0.064 without. It makes a bare adatom, which real growth may not need."}}, "rev-vdW-DF2, if every adsorbate crowds every other": {"50 °C": "no growth of Ru, with solid C favoured", "75 to 100 °C": "no growth of Ru, with solid Ru2B3 favoured", "125 °C": "no growth of Ru, with solid C favoured", "150 °C": "no growth of Ru, with solid BN favoured", "175 °C": "no growth of Ru, with solid C favoured", "200 °C": "no growth of Ru, with solid B13C2 favoured", "225 °C": "no growth of Ru, with solid Ru2B3 favoured", "250 to 275 °C": "no growth of Ru, with solid B favoured", "300 to 325 °C": "no growth of Ru, with solid RuB2 favoured", "350 to 375 °C": "no growth of Ru, with solid Ru2B3 favoured", "400 to 575 °C": "no growth of Ru, with solid RuB2 favoured", "600 to 650 °C": "no growth of Ru, with solid B favoured"}}, "one_simulated_cycle": {"about": "Cycle 100 of rev-vdW-DF2's simulation at 125 °C, on each nm². Only the largest amounts are given.", "doses": [{"dose": "Ru(Me-amd)2(CO)2", "gases_given_off_less_taken_up": {"CO(g)": 0.66, "CH3NC(CH3)NCH2(g)": 0.64, "Ru(Me-amd)2(CO)2(g)": -0.33, "H2(g)": 0.15, "HCN(g)": 0.039}, "left_after_its_purge": {"B*": 24, "C2*": 6.5, "H*": 2.3, "CN*": 0.83, "CHCNC*": 0.62}}, {"dose": "B2H6", "gases_given_off_less_taken_up": {"H2(g)": 0.23, "HCN(g)": 0.02, "BH3(g)": -0.0051}, "left_after_its_purge": {"B*": 24, "C2*": 6.5, "H*": 1.8, "CN*": 0.83, "CHCNC*": 0.6}}], "atoms_still_piling_up_in_each_cycle": {"C": 0.025}}, "simulated_window_up_to_400_°C": {"rev-vdW-DF2": "none", "r²SCAN+rVV10": "none", "optB88-vdW": "none", "RPBE": "none", "agreement": "No functional has one.", "rev-vdW-DF2, if every adsorbate crowds every other": "none", "self-limited growth, without the window's other conditions": {"rev-vdW-DF2": "none", "r²SCAN+rVV10": "none", "optB88-vdW": "100 to 125 °C", "RPBE": "300 to 325 °C"}}}